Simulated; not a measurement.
{"formula": "TiAl3", "space_group": "Pm-3m", "property": "vacancy", "of": {"defect": "Al vacancy", "charge": 0}, "method": {"name": "r²SCAN supercell, relaxed in a fixed cell", "program": "dft", "known_error": "In 25 pure metals the vacancy's energy was 0.3 eV from the measured one on average and up to 1.1 eV off; no alloy or metallic compound was checked, and of magnetic compounds only two oxides, whose O vacancies were 0.3 and 0.9 eV too high."}, "notes": ["It is in a supercell of 48 atoms that repeats every 9.7 Å.", "In the compound the chemical potential of Al is at most its element's, and wherever it is lower, the vacancy costs less by as much."], "caution": "The crystal's structure or ground state is in some doubt; see the notes after the results.", "values": {"formation_energy_with_its_atom_put_in_its_element_eV": 1.08, "the_same_with_no_atom_moved_eV": 1.23, "element_as": "fcc Al (space group Fm-3m)", "change_of_net_moment_muB": 0.0}, "structure": {"cell": {"a": 3.956}, "sites": [["Ti", "1a", 0, 0, 0], ["Al", "3c", 0, 0.5, 0.5]], "relaxed_in": "r²SCAN", "starting_structure": "a calculated one from the Materials Cloud three-dimensional crystals database, as copied in the data set Massive Atomic Diversity"}, "ground_state": {"method": "r²SCAN", "program": "dft", "energy_above_hull_meV_per_atom": 33, "magnetic_order": "none"}, "notes_on_the_results": {"notes": ["Relaxing moves the nearest atoms: 4 Ti by 0.06 Å outwards on average; 8 Al by 0.07 Å inwards on average.", "The final run's finer k-points raised the vacancy's energy by 0.12 eV, which is included. A learned potential (PET-OMat) gave DFT its first guess, and found no other low minimum by pushing the atoms around this vacancy.", "The remaining notes are on the crystal's structure and ground state.", "The crystal lies 33 meV per atom above another structure of this formula, in space group I4/mmm."]}, "run_times": {"this_property": ["The learned potential PET-OMat, relaxations of a supercell with a vacancy (47 atoms, 1 defect position): 24 s on 16 vCPUs (AMD EPYC).", "r²SCAN relaxation in a fixed cell, 2 runs (3×3×3 k-mesh, 4 steps): 17 s (48 atoms) and 21 s (47 atoms) on 16 vCPUs (AMD EPYC).", "r²SCAN single point, 4 runs (47 atoms): from 12 s (3×3×3 k-mesh) to 85 s (6×6×6 k-mesh) on 16 vCPUs (AMD EPYC), summing to 2.5 min.", "r²SCAN single point, 2 runs (4 atoms): 4 s (324 k-points) and 10 s (2,592 k-points) on 4 vCPUs (Intel Xeon).", "Together these used 58 vCPU-minutes.", "Its runs, timed or not, include those on the perfect crystal, but not any shared ones behind its element's energy."]}}